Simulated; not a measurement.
{"material": "amorphous SiO₂/largely crystalline HfO₂ with an oxide layer of 75% Ho and 25% Ge", "family": "dipole layers between amorphous silica and largely crystalline hafnia", "design": {"dopant": "Ho", "codopant": "Ge", "share": 25}, "added_cations_1e14_per_cm2": {"Ge": 1.81, "Ho": 5.44}, "method": "Learned potentials made this structure. NEP89 quenched the two films, and PET-MAD relaxed them, and then, with every mass set to 25 u, melted the middle of the stack at 5000 K, held it at 3200 K for 4.5 ps, cooled it to 1400 K in 9 ps and then to 100 K, and relaxed it. r²SCAN in our DFT code at 500 eV (PAW, Γ point, dipole correction) then relaxed it for up to 12 steps, towards 0.12 eV/Å. Atoms tagged 0 stayed where the potentials put them, and those tagged 2 moved as one body. The undoped stacks' and crystalline oxides' values were calculated beforehand in our DFT code, with the same PAW files. A threshold shift is the vacuum step of a blank, which is the same stack with a layer of HfO₂, less this stack's. The learned potential is poor for open 4f shells, so it melted Y in place of Ho, and only the DFT relaxation tells the two apart. There Ho is trivalent, with its 4f electrons held in the core, so their levels are left out of the gap.", "check_against_measurements": "This method missed its check: for six elements, differences between mean shifts were 0.32 V off, where 0.25 was allowed and predicting no change gives 0.44. That supports a large change's direction, and not its size. The other quantities are unchecked. No measured shift was compared for Ge. No measured shift was compared for Ho.", "limits": "There is no silicon channel, gate metal or fixed charge, and the layer was put at the interface by hand. The potentials have no explicit long-range electrostatics. PET-MAD's energies favour large dipoles more than r²SCAN's do, so it probably exaggerates differences between layers. The slab's free faces can set its gap. The melt's height is fixed by an assumed volume for each oxide, which the added thickness mostly repeats.", "note": "This is one small glass. Its step scatters from glass to glass by 0.6 to 1.2 V, depending on the layer, so only the mean of many is a prediction. A state's shares are as our DFT code divides it among the atoms, and another division would give other shares.", "caution": "Some of these results are doubtful; see the notes after them.", "zero_of_the_shifts": "The blank only adds HfO₂ to HfO₂, which should shift nothing, yet its vacuum step lies 0.26 ± 0.05 V from that of the stack with no layer, for an unknown cause. So the zero of these shifts is unsure by about that much, and those from the blank were mostly more negative than the measured ones.", "threshold_shift_of_all_cells_V": {"mean": -0.332, "standard_error": 0.077, "cells": 127, "mean_from_the_stack_with_no_layer": -0.067}, "r2SCAN": {"vacuum_step_hafnia_less_silica_eV": -1.969, "slab_gap_eV": 3.936, "highest_filled_state_shares": {"O": 0.95, "Si": 0.03, "Hf": 0.0, "Ho": 0.02, "Ge": 0.0}, "lowest_empty_state_shares": {"O": 0.39, "Si": 0.0, "Hf": 0.61, "Ho": 0.0, "Ge": 0.0}, "threshold_shift_V": 0.025, "largest_force_left_eV_per_angstrom": 0.083, "dopants": {"Ge": {"effective_coordination_number": 4.29, "oxygen_bond_angstrom": 1.798, "share_of_its_oxygens_on_Si": 0.5, "share_of_its_oxygens_on_Hf": 0.5}, "Ho": {"effective_coordination_number": 5.33, "oxygen_bond_angstrom": 2.235, "share_of_its_oxygens_on_Si": 0.41, "share_of_its_oxygens_on_Hf": 0.67}}, "Si_O_Si_bridges": 40, "oxygens_on_one_Si": 16, "O_O_bonds": 0}, "structure_from_the_learned_potentials": {"cell_angstrom": [10.5, 10.5, 29.0], "elements": "O O O O O Si Si O Si Si Si Si O O O O O O Si O O O Si O Si Si O Si Si O O O O O O Si O O O O Si O O O O Si Si Si O O O Si Si Si O O O O O O O Si O O O Si O O Si Si O O Hf Hf O Hf Hf O Hf O O O O O Hf O O O O Hf O O Hf Hf Hf Hf Hf O Hf O O Hf Hf O O O O O O O O Hf O O Hf O Hf O O O O O Hf O O Hf O O O O O Hf O O O O Hf O Hf O O O Hf O Ho O O O O Ho Ge O O O O O Ho Ho O O Ho O O Ho Ge", "tags": "111000101010110100111100010011000101110011101011010100111101110001110000212121122211121111122121111122212111222222222221211111122122211121121222111111111111111111111", "positions_angstrom": [[7.035, 0.651, 9.173], [1.136, 7.946, 9.466], [7.847, 7.82, 11.985], [3.056, 2.138, 5.173], [9.836, 2.84, 7.466], [6.588, 8.017, 8.423], [7.816, 6.79, 10.762], [6.633, 6.939, 7.219], [2.716, 8.216, 9.203], [5.746, 5.693, 6.731], [4.758, 5.478, 13.673], [9.728, 3.36, 5.912], [9.075, 10.261, 10.42], [4.532, 9.023, 12.892], [7.892, 8.933, 8.268], [10.431, 0.974, 12.272], [4.562, 0.267, 6.341], [6.863, 2.815, 7.406], [4.022, 7.354, 16.221], [2.368, 3.363, 15.471], [6.419, 1.16, 11.786], [6.533, 7.362, 9.866], [1.737, 2.535, 6.007], [1.404, 1.349, 7.083], [3.181, 6.99, 6.586], [0.232, 6.597, 9.711], [0.522, 5.616, 8.415], [4.098, 9.515, 7.207], [9.087, 6.306, 14.304], [5.257, 8.426, 16.244], [2.936, 9.624, 8.359], [5.341, 8.984, 8.096], [10.031, 4.957, 6.037], [10.238, 7.252, 13.526], [1.696, 6.51, 6.185], [9.781, 1.195, 10.826], [3.537, 8.187, 10.591], [2.233, 7.468, 12.763], [3.284, 7.019, 8.221], [5.412, 4.876, 8.092], [3.06, 3.001, 13.964], [0.342, 1.638, 9.66], [0.498, 4.311, 18.336], [1.871, 3.975, 6.776], [1.917, 2.331, 13.066], [6.883, 3.196, 5.811], [0.965, 6.464, 12.737], [1.101, 0.952, 13.45], [3.531, 8.483, 6.084], [2.142, 10.28, 13.657], [0.426, 2.668, 5.051], [3.711, 7.816, 12.167], [5.512, 3.273, 8.206], [0.095, 1.511, 8.039], [9.167, 6.938, 9.804], [7.584, 5.245, 11.044], [0.673, 6.015, 11.193], [1.204, 5.162, 13.689], [6.562, 4.777, 5.682], [4.174, 1.964, 14.539], [8.469, 2.263, 10.78], [8.373, 10.267, 8.932], [9.449, 0.382, 7.941], [4.343, 6.039, 6.006], [8.344, 2.953, 5.204], [6.875, 1.723, 10.37], [5.833, 2.839, 9.762], [3.654, 4.32, 13.322], [0.892, 5.282, 6.877], [4.426, 1.811, 5.964], [4.299, 2.592, 7.387], [5.72, 2.302, 5.116], [7.369, 1.791, 23.519], [0.32, 2.946, 19.79], [2.116, 0.647, 23.938], [0.349, 8.142, 19.797], [3.868, 1.798, 23.518], [5.272, 0.751, 16.494], [7.315, 8.566, 15.945], [2.113, 5.901, 23.946], [0.366, 3.051, 21.94], [9.116, 8.34, 23.888], [6.996, 1.287, 18.806], [5.476, 3.999, 16.68], [4.242, 2.499, 16.609], [5.621, 0.647, 23.942], [6.132, 4.715, 13.749], [7.196, 9.238, 18.086], [2.093, 9.476, 20.324], [5.572, 10.484, 18.305], [9.924, 6.074, 15.756], [0.364, 5.576, 22.131], [3.864, 7.051, 23.516], [2.18, 0.258, 18.616], [9.117, 9.708, 22.409], [7.583, 2.881, 19.857], [7.316, 7.94, 19.719], [1.997, 1.726, 19.976], [2.077, 5.554, 18.395], [7.507, 4.106, 18.318], [9.114, 5.899, 23.949], [0.365, 1.794, 23.519], [5.617, 9.712, 22.413], [9.188, 9.172, 16.389], [5.616, 5.903, 23.945], [2.229, 6.947, 19.886], [9.258, 1.712, 19.886], [3.747, 9.434, 18.37], [7.368, 0.326, 22.121], [5.615, 3.089, 23.893], [9.117, 3.086, 23.901], [2.115, 9.714, 22.41], [2.113, 8.342, 23.882], [0.365, 8.302, 21.929], [7.367, 7.048, 23.518], [0.365, 0.329, 22.123], [9.116, 4.458, 22.426], [7.375, 3.048, 21.94], [5.612, 8.343, 23.888], [10.417, 3.493, 15.906], [3.867, 8.303, 21.93], [0.332, 1.605, 17.863], [3.665, 3.01, 19.894], [3.45, 3.995, 18.154], [0.456, 6.961, 18.117], [5.786, 5.212, 18.221], [2.11, 4.292, 20.321], [7.371, 8.298, 21.932], [3.865, 5.575, 22.133], [3.994, 6.652, 17.747], [3.869, 0.329, 22.126], [5.616, 4.463, 22.423], [2.118, 3.088, 23.893], [6.786, 9.811, 14.537], [9.18, 4.212, 20.316], [0.288, 1.094, 14.879], [0.364, 7.05, 23.515], [5.57, 3.938, 20.084], [3.93, 8.038, 19.837], [9.115, 0.642, 23.939], [9.131, 9.42, 20.165], [7.368, 5.575, 22.132], [2.113, 4.461, 22.422], [3.868, 3.051, 21.936], [0.612, 8.114, 16.235], [4.643, 6.508, 12.407], [0.64, 9.49, 18.213], [2.468, 1.096, 16.664], [7.773, 7.084, 14.759], [9.152, 5.542, 18.126], [0.931, 2.038, 16.216], [7.174, 6.659, 17.836], [5.619, 9.43, 20.244], [2.798, 8.381, 15.858], [4.359, 6.284, 15.046], [9.056, 6.949, 19.828], [9.06, 0.128, 18.304], [4.044, 10.109, 14.83], [5.574, 6.804, 19.869], [4.188, 1.524, 18.663], [7.562, 3.854, 12.54], [8.984, 4.889, 13.623], [1.916, 5.87, 16.354], [6.68, 9.512, 12.482], [0.889, 4.852, 15.387]]}, "structure_after_r2SCAN": {"cell_angstrom": [10.5, 10.5, 29.0], "elements": "O O O O O Si Si O Si Si Si Si O O O O O O Si O O O Si O Si Si O Si Si O O O O O O Si O O O O Si O O O O Si Si Si O O O Si Si Si O O O O O O O Si O O O Si O O Si Si O O Hf Hf O Hf Hf O Hf O O O O O Hf O O O O Hf O O Hf Hf Hf Hf Hf O Hf O O Hf Hf O O O O O O O O Hf O O Hf O Hf O O O O O Hf O O Hf O O O O O Hf O O O O Hf O Hf O O O Hf O Ho O O O O Ho Ge O O O O O Ho Ho O O Ho O O Ho Ge", "tags": "111000101010110100111100010011000101110011101011010100111101110001110000212121122211121111122121111122212111222222222221211111122122211121121222111111111111111111111", "positions_angstrom": [[7.013, 0.662, 9.112], [1.094, 7.987, 9.388], [7.922, 7.738, 11.994], [3.056, 2.138, 5.173], [9.836, 2.84, 7.466], [6.588, 8.017, 8.423], [7.815, 6.777, 10.722], [6.633, 6.939, 7.219], [2.684, 8.224, 9.17], [5.746, 5.693, 6.731], [4.735, 5.549, 13.531], [9.728, 3.36, 5.912], [9.03, 10.267, 10.401], [4.538, 9.083, 12.835], [7.892, 8.933, 8.268], [10.35, 0.999, 12.236], [4.562, 0.267, 6.341], [6.863, 2.815, 7.406], [3.983, 7.485, 16.029], [2.343, 3.492, 15.327], [6.372, 1.042, 11.718], [6.521, 7.43, 9.897], [1.737, 2.535, 6.007], [1.404, 1.349, 7.083], [3.181, 6.99, 6.586], [0.203, 6.639, 9.657], [0.522, 5.616, 8.415], [4.098, 9.515, 7.207], [9.054, 6.416, 14.192], [5.215, 8.559, 16.031], [2.936, 9.624, 8.359], [5.341, 8.984, 8.096], [10.031, 4.957, 6.037], [10.273, 7.382, 13.528], [1.696, 6.51, 6.185], [9.717, 1.211, 10.792], [3.493, 8.252, 10.553], [2.245, 7.542, 12.737], [3.284, 7.019, 8.221], [5.412, 4.876, 8.092], [2.993, 3.118, 13.801], [0.311, 1.655, 9.661], [0.465, 4.454, 18.131], [1.871, 3.975, 6.776], [1.816, 2.439, 12.957], [6.883, 3.196, 5.811], [0.958, 6.571, 12.681], [1.059, 1.026, 13.344], [3.531, 8.483, 6.084], [2.133, 10.383, 13.511], [0.426, 2.668, 5.051], [3.704, 7.89, 12.11], [5.512, 3.273, 8.206], [0.095, 1.511, 8.039], [9.132, 6.94, 9.729], [7.546, 5.225, 10.93], [0.646, 6.118, 11.153], [1.173, 5.236, 13.581], [6.562, 4.777, 5.682], [4.113, 2.082, 14.356], [8.399, 2.261, 10.757], [8.35, 10.278, 8.906], [9.449, 0.382, 7.941], [4.343, 6.039, 6.006], [8.344, 2.953, 5.204], [6.818, 1.687, 10.342], [5.792, 2.822, 9.76], [3.605, 4.425, 13.15], [0.892, 5.282, 6.877], [4.426, 1.811, 5.964], [4.299, 2.592, 7.387], [5.72, 2.302, 5.116], [7.345, 1.945, 23.312], [0.288, 3.086, 19.581], [2.092, 0.802, 23.731], [0.322, 8.301, 19.592], [3.844, 1.952, 23.312], [5.238, 0.882, 16.287], [7.303, 8.65, 15.823], [2.089, 6.056, 23.739], [0.341, 3.205, 21.733], [9.092, 8.495, 23.681], [6.981, 1.454, 18.584], [5.456, 4.132, 16.49], [4.219, 2.641, 16.413], [5.596, 0.802, 23.735], [6.099, 4.767, 13.614], [7.171, 9.404, 17.903], [2.071, 9.636, 20.127], [5.549, 10.649, 18.098], [9.863, 6.137, 15.661], [0.339, 5.731, 21.925], [3.839, 7.206, 23.309], [2.15, 0.398, 18.434], [9.092, 9.863, 22.203], [7.556, 3.039, 19.646], [7.277, 8.099, 19.523], [1.979, 1.888, 19.782], [2.047, 5.701, 18.225], [7.49, 4.274, 18.115], [9.089, 6.054, 23.742], [0.341, 1.948, 23.312], [5.593, 9.866, 22.206], [9.173, 9.245, 16.265], [5.591, 6.058, 23.739], [2.211, 7.113, 19.701], [9.218, 1.869, 19.682], [3.728, 9.59, 18.174], [7.344, 0.48, 21.914], [5.591, 3.244, 23.686], [9.092, 3.24, 23.695], [2.091, 9.869, 22.203], [2.088, 8.497, 23.675], [0.341, 8.457, 21.722], [7.342, 7.202, 23.311], [0.341, 0.484, 21.917], [9.091, 4.612, 22.22], [7.351, 3.203, 21.733], [5.588, 8.498, 23.681], [10.382, 3.566, 15.729], [3.842, 8.458, 21.723], [0.322, 1.736, 17.71], [3.635, 3.167, 19.686], [3.414, 4.134, 17.948], [0.429, 7.098, 17.952], [5.766, 5.356, 18.019], [2.086, 4.46, 20.117], [7.346, 8.452, 21.725], [3.841, 5.73, 21.926], [3.969, 6.798, 17.565], [3.845, 0.484, 21.919], [5.592, 4.618, 22.217], [2.093, 3.243, 23.687], [6.877, 9.886, 14.387], [9.154, 4.375, 20.1], [0.26, 1.139, 14.782], [0.34, 7.204, 23.309], [5.546, 4.103, 19.874], [3.906, 8.194, 19.632], [9.09, 0.797, 23.733], [9.113, 9.591, 19.964], [7.344, 5.73, 21.925], [2.089, 4.616, 22.216], [3.843, 3.205, 21.73], [0.569, 8.19, 16.046], [4.66, 6.592, 12.279], [0.619, 9.631, 18.018], [2.461, 1.218, 16.49], [7.722, 7.136, 14.672], [9.13, 5.702, 17.975], [0.914, 2.143, 16.06], [7.148, 6.829, 17.65], [5.596, 9.588, 20.042], [2.748, 8.506, 15.697], [4.316, 6.37, 14.892], [9.02, 7.122, 19.639], [9.037, 0.263, 18.116], [3.99, 10.236, 14.677], [5.546, 6.96, 19.682], [4.186, 1.676, 18.489], [7.573, 3.906, 12.468], [8.982, 5.026, 13.451], [1.874, 6.005, 16.195], [6.691, 9.446, 12.387], [0.845, 4.949, 15.271]]}, "notes_on_the_results": {"known_limit": "Where our DFT code holds a lanthanide's 4f shell in the core, it uses pslibrary's PAW files with an added f projector. That projector was set by agreement with VASP, so a repeat in VASP isn't wholly independent. "}, "run_times": ["melt and quench of 2 cells with the learned potential PET-MAD, 64 runs (165 atoms): 2,125 to 6,753 s each on 4 vCPUs (AMD EPYC, Intel Xeon).", "r²SCAN relaxation in our DFT code, 128 runs (165 atoms): 125 to 867 s each on 16 vCPUs (AMD EPYC, Intel Xeon).", "HSE06 single point in our DFT code, 4 runs (165 atoms): 452 to 1,089 s each on 16 vCPUs (AMD EPYC, Intel Xeon)."]}